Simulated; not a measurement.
{"formula": "YMn2Si3", "space_group": "Cmcm", "property": "orbital make-up of the electronic states", "method": {"name": "r²SCAN, with Löwdin's projections of the states", "program": "our DFT code", "known_error": "In our tests on 61 crystals, our DFT code and VASP agreed within 0.05 eV on a centre and 1 point on a share nine times in ten, but another choice of orbitals often changes a share by 10 to 60% of itself, and typically moves a centre by 0.1 eV, or by 0.3 for an early metal's d and 0.7 for a metal's p."}, "notes": ["Our DFT code projects the states on free atoms' orbitals, made orthogonal by Löwdin's method, and our own script averages over energy, so counts and shares are approximate.", "A shell's centre is the mean energy of the middle 80% of its filled states, over all its element's atoms, and its marks are the means around their 10% and 90% points. Its count includes its share of the bonds, so a formally empty shell has one too.", "Energies are from the Fermi level, and states are counted down to −12 eV, or −17 for Y 4d and Si 3p. A shell may have gaps between its marks, so its centre is a mean and needn't be a level. Weight in a distant band can pull a mark far out, and the centre too.", "Densities of states are of both spins, and are converged to about 5%, except beside narrow peaks and in dips. Those at the Fermi level are averaged over about 0.1 eV, so beside a steep edge they take in its tail.", "The rest of the states lies in shells that aren't named, such as most elements' outer s, or in no orbital, as between the atoms. Most metals' empty p shells aren't projected on, so their neighbours' counts and shares take in part of that weight.", "The d shell of Y is wide enough to take in part of the neighbours' states, so its weight in the filled states and at the Fermi level can be too high.", "The remaining notes are on the crystal's structure and ground state.", "r²SCAN can give a metal moments that are too large, or that the real one lacks, and can choose the wrong order."], "caution": "The crystal's structure or ground state is in some doubt; see the notes after the results.", "structure": {"cell": {"a": 9.495, "b": 7.486, "c": 5.103}, "sites": [["Y", "4c", 0, 0.1728, 0.25], ["Mn", "8e", 0.2958, 0, 0], ["Si", "4c", 0, 0.5671, 0.25], ["Si", "8g", 0.1848, 0.7808, 0.25]], "relaxed_in": "r²SCAN", "starting_structure": "a calculated one from the Alexandria database"}, "values": {"filled_shells": {"Y 4d": {"electrons_per_atom": 2.2, "centre_eV": -2.72, "lower_mark_eV": -8.2, "upper_mark_eV": -0.5}, "Mn 3d": {"electrons_per_atom": 6.1, "centre_eV": -2.18, "lower_mark_eV": -4.8, "upper_mark_eV": -0.6}, "Si 3p": {"electrons_per_atom": 2.9, "centre_eV": -4.22, "lower_mark_eV": -8.3, "upper_mark_eV": -1.4}}, "states_at_the_fermi_level_per_eV_per_atom": 0.33, "mean_states_per_eV_per_atom_in_ranges_from_the_fermi_level": {"−1.5 to 0 eV": 0.7, "−0.3 to 0 eV": 0.41, "0 to 0.3 eV": 0.31, "0 to 1.5 eV": 0.5}, "shares_at_the_fermi_level_percent": {"Mn 3d": 59, "Y 4d": 15, "Si 3p": 15, "the rest": 11}, "states_at_the_fermi_level_per_eV_per_atom_of_its_element": {"Y 4d": 0.3, "Mn 3d": 0.57, "Si 3p": 0.096}}, "ground_state": {"method": "r²SCAN", "program": "our DFT code", "energy_above_hull_meV_per_atom": 72, "magnetic_order": "antiferromagnetic"}, "notes_on_the_results": {"notes": ["Within 1.5 eV of the Fermi level the density of states, per eV and atom and averaged over about 0.1 eV, is highest (1.00) at −1.20 eV. Within 1.5 eV of the Fermi level it is lowest (0.30) at +0.10 eV.", "The remaining notes are on the crystal's structure and ground state.", "In its magnetic order, a distortion shifts atoms by up to 0.03 Å, which is averaged out in the structure that is given."]}, "run_times": {"this_property": ["Our DFT code, r²SCAN single point with density of states (24 atoms, 126 k-points, 858-point k-mesh for the density of states, spin-polarised): 2.6 min on 16 vCPUs (AMD EPYC)."]}}